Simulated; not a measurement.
{"formula": "GaSnSe2", "space_group": "I4/mcm", "property": "plasma frequency and Fermi velocity", "method": {"name": "r²SCAN+rVV10", "program": "The DFT code and BoltzTraP2 26.3.1", "known_error": "In our tests on 28 metals, its plasma frequencies missed the measured ones by 13% in the median and were mostly too high, most of all in the magnets Fe and FeSn, at 1.7 and 2.6 times the measured."}, "notes": ["BoltzTraP2 interpolated the bands from 1575 irreducible k-points. The sums over the Fermi surface are at 300 K, without spin–orbit coupling. The plasma frequency is Drude's, unscreened. All electrons are taken to have one mean free path λ, which isn't calculated. Correlations that make electrons heavier are left out."], "values": {"plasma_frequency_eV": 3.4, "rms_fermi_velocity_1e5_m_per_s": 6.28, "resistivity_times_mean_free_path_1e-16_ohm_m2": 30.0, "lowest_plasma_frequency_eV": 2.46, "highest_plasma_frequency_eV": 4.75, "resistivity_times_mean_free_path_along_best_axis_1e-16_ohm_m2": 19.5, "resistivity_times_mean_free_path_along_worst_axis_1e-16_ohm_m2": 41.1}, "structure": {"cell": {"a": 8.082, "c": 6.386}, "sites": [["Ga", "4b", 0, 0.5, 0.25], ["Sn", "4c", 0, 0, 0], ["Se", "8h", 0.162, 0.662, 0]], "relaxed_in": "r²SCAN+rVV10", "starting_structure": "a calculated one from the Alexandria database"}, "ground_state": {"method": "r²SCAN+rVV10", "program": "dft", "energy_above_hull_meV_per_atom": 91, "magnetic_order": "none"}, "notes_on_the_results": {"notes": ["The plasma frequency is 2.46 eV in the ab plane and 4.75 along c, with a root mean square of 3.40. On their own k-mesh, these sums have 0.29 states per eV and atom at the Fermi level.", "The resistivity times λ is 41.1 × 10⁻¹⁶ Ω m² in the ab plane and 19.5 along c, with a harmonic mean of 30.0."]}, "run_times": {"this_property": ["r²SCAN+rVV10 single point with band energies (8 atoms, 6×6×6 k-mesh, bands at 42 k-points): 11 s on 4 vCPUs (AMD EPYC).", "r²SCAN+rVV10 single point with band energies, 6 runs (8 atoms, 6×6×6 k-mesh): from 8 s (bands at 126 k-points) to 39 s (bands at 1,575 k-points) on 16 vCPUs (AMD EPYC), summing to 1.9 min.", "BoltzTraP2, band interpolation and Boltzmann transport, 4 runs (8 atoms, 4 bands): from 5 s (42 irreducible k-points) to 17 s (1,575 irreducible k-points) on 4 vCPUs (Intel Xeon), summing to 36 s.", "Together these used 33 vCPU-minutes."]}}